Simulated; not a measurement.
{"formula": "ThFe4P12", "space_group": "Im-3", "property": "band gap", "method": {"name": "HSE06, without phonons or spin–orbit coupling, but for the values that name the coupling", "program": "dft", "known_error": "In our tests on eight compounds of Cr, Fe, Co or Ni without moments, HSE06's gap was always wider than the measured one, by 0.5 to 2.3 eV, about as much as it lay above plain r²SCAN's."}, "notes": ["If this gap lies between the filled and the empty d levels of Fe, HSE06 may overstate it, since in pyrite it sets such levels over 1 eV farther apart than GW does (Zhang and Jiang, 2021, Front. Chem. 9, 747972).", "HSE06's band edges were sought on its k-mesh, at points where the ground state's bands lie at or near their edges, and where its own levels pointed to a narrower gap. So a place that symmetry doesn't fix is usually taken from those bands, and is only rough.", "The change that spin–orbit coupling makes to the gap is from HSE06 made self-consistent with it.", "Coordinates of k are in the reciprocal axes of the conventional cell."], "values": {"band_gap_eV": 1.08, "gap_type": "indirect", "valence_top_at": "Γ", "conduction_bottom_at": "near k = (0.5, 0, 0)", "least_direct_gap_eV": 1.27, "least_direct_gap_at": "Γ", "band_gap_with_spin_orbit_eV": 1.07, "least_direct_gap_with_spin_orbit_eV": 1.26}, "structure": {"cell": {"a": 7.781}, "sites": [["Th", "2a", 0, 0, 0], ["Fe", "8c", 0.25, 0.25, 0.25], ["P", "24g", 0, 0.1517, 0.3516]], "relaxed_in": "r²SCAN", "starting_structure": "a measured one from the Crystallography Open Database"}, "ground_state": {"method": "r²SCAN", "program": "dft", "energy_above_hull_meV_per_atom": 0, "band_gap_eV": 0.78, "band_gap_with_spin_orbit_eV": 0.77, "magnetic_order": "none"}, "run_times": {"this_property": ["HSE06 single point (17 atoms, 4×4×4 k-mesh): 20 s on 16 vCPUs (AMD EPYC).", "HSE06 single point with band energies (17 atoms, 3×3×3 k-mesh, bands at 1 k-point): 15 s on 16 vCPUs (AMD EPYC).", "HSE06+SOC single point with band energies (17 atoms, 3×3×3 k-mesh, bands at 1 k-point): 1.9 min on 16 vCPUs (AMD EPYC).", "Together these used 40 vCPU-minutes."]}}